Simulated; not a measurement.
{"formula": "Ni6AlGe", "space_group": "P4/mmm", "property": "orbital make-up of the electronic states", "method": {"name": "r²SCAN, with Löwdin's projections of the states", "program": "our DFT code", "known_error": "In our tests on 61 crystals, our DFT code and VASP agreed within 0.05 eV on a centre and 1 point on a share nine times in ten, but another choice of orbitals often changes a share by 10 to 60% of itself, and typically moves a centre by 0.1 eV, or by 0.3 for an early metal's d and 0.7 for a metal's p."}, "notes": ["Our DFT code projects the states on free atoms' orbitals, made orthogonal by Löwdin's method, and our own script averages over energy, so counts and shares are approximate.", "A shell's centre is the mean energy of the middle 80% of its filled states, over all its element's atoms, and its marks are the means around their 10% and 90% points. Its count includes its share of the bonds, so a formally empty shell has one too.", "Energies are from the Fermi level, and states are counted down to −12 eV, or −17 for Al 3p, Ge 4s and Ge 4p. A shell may have gaps between its marks, so its centre is a mean and needn't be a level. Weight in a distant band can pull a mark far out, and the centre too.", "Densities of states are of both spins, and are converged to about 5%, except beside narrow peaks and in dips. Those at the Fermi level are averaged over about 0.1 eV, so beside a steep edge they take in its tail.", "The rest of the states lies in shells that aren't named, such as most elements' outer s, or in no orbital, as between the atoms. Most metals' empty p shells aren't projected on, so their neighbours' counts and shares take in part of that weight."], "caution": "The crystal's structure or ground state is in some doubt; see the notes after the results.", "values": {"filled_shells": {"Ni 3d": {"electrons_per_atom": 8.9, "centre_eV": -2.07, "lower_mark_eV": -4.0, "upper_mark_eV": -0.7}, "Al 3p": {"electrons_per_atom": 2.4, "centre_eV": -4.36, "lower_mark_eV": -7.5, "upper_mark_eV": -1.8}, "Ge 4s": {"electrons_per_atom": 1.5, "centre_eV": -9.69, "lower_mark_eV": -11.8, "upper_mark_eV": -2.8}, "Ge 4p": {"electrons_per_atom": 3.0, "centre_eV": -4.97, "lower_mark_eV": -7.4, "upper_mark_eV": -2.1}}, "states_at_the_fermi_level_per_eV_per_atom": 0.65, "mean_states_per_eV_per_atom_in_ranges_from_the_fermi_level": {"−1.5 to 0 eV": 1.9, "−0.3 to 0 eV": 0.53, "0 to 0.3 eV": 0.55, "0 to 1.5 eV": 0.45}, "shares_at_the_fermi_level_percent": {"Ni 3d": 92, "Ge 4p": 2, "Al 3p": 1, "the rest": 4}, "states_at_the_fermi_level_per_eV_per_atom_of_its_element": {"Ni 3d": 0.8, "Al 3p": 0.051, "Ge 4s": 0.011, "Ge 4p": 0.1}}, "structure": {"cell": {"a": 3.528, "c": 7.066}, "sites": [["Ni", "1a", 0, 0, 0], ["Ni", "1b", 0, 0, 0.5], ["Ni", "4i", 0, 0.5, 0.2501], ["Al", "1c", 0.5, 0.5, 0], ["Ge", "1d", 0.5, 0.5, 0.5]], "relaxed_in": "r²SCAN", "starting_structure": "a calculated one from the Materials Project"}, "ground_state": {"method": "r²SCAN", "program": "our DFT code", "energy_above_hull_meV_per_atom": 0, "magnetic_order": "ferromagnetic"}, "notes_on_the_results": {"notes": ["Within 1.5 eV of the Fermi level the density of states, per eV and atom and averaged over about 0.1 eV, is highest (3.24) at −1.35 eV. It stays above half of that from −1.68 to −0.63 eV, which reaches beyond those 1.5 eV. Within 1.5 eV of the Fermi level it is lowest (0.30) at +0.40 eV.", "The remaining notes are on the crystal's structure and ground state.", "DFT often gives a metal weak moments that the real one lacks, so this one's may not be real."]}, "run_times": {"this_property": ["Our DFT code, r²SCAN single point with density of states (8 atoms, 500 k-points, 3,610-point k-mesh for the density of states, spin-polarised): 34 s on 16 vCPUs (AMD EPYC)."]}}